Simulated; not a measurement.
{"formula": "VSe2", "space_group": "P-3m1", "property": "relaxed structure and ground state", "method": {"name": "vdW-DF2", "program": "VASP 6.6.1", "in_general": "The crystal is relaxed with density functional theory in VASP, a plane-wave PAW code, using vdW-DF2, a nonlocal van der Waals functional, with spin. DFT starts from a learned potential's guess (PET-MAD or PET-OMat) where that lies near the starting structure, and from the starting structure too where the guess goes far. A few collinear magnetic orders are tried wherever a moment survives, and the relaxation keeps the starting symmetry unless such an order lowers it. All this is at 0 K, for perfectly ordered crystals, without zero-point energy, spin–orbit coupling or a Hubbard U. VASP gives the energies, forces and stresses, and our own optimiser moves the atoms and the cell, with the stress corrected for the finite cutoff.", "caveats": ["This functional's exchange is a GGA's, which makes a magnetic insulator's gap far too narrow, or closes it. In our test rev-vdW-DF2 gave NiCl₂ 1.0 eV, where HSE06 gave 4.2.", "The ground state's runs didn't search the filling of the open d or f shell, so a state of lower energy, perhaps with a gap, may have been missed."]}, "notes": ["This functional's exchange is a GGA's, which makes a magnetic insulator's gap far too narrow, or closes it. In our test rev-vdW-DF2 gave NiCl₂ 1.0 eV, where HSE06 gave 4.2."], "caution": "Some of these results are doubtful; see the notes after them.", "values": {"volume_Å3_per_atom": 23.41, "density_g_per_cm3": 4.94, "formation_energy_eV_per_atom": -0.648, "band_gap_eV": 0.0, "magnetic_order": "ferromagnetic", "net_spin_moment_μB_per_formula_unit": 1.05, "largest_atomic_spin_moment_μB": 1.17}, "structure": {"cell": {"a": 3.562, "c": 6.39}, "sites": [["V", "1a", 0, 0, 0], ["Se", "2d", "1/3", "2/3", 0.2424]], "relaxed_in": "vdW-DF2", "starting_structure": "a calculated one from the Materials Project", "before_relaxation": {"space_group": "P-3m1", "cell": {"a": 3.426, "c": 6.35}, "sites": [["V", "1a", 0, 0, 0], ["Se", "2d", "1/3", "2/3", 0.2413]]}}, "notes_on_the_results": {"notes": ["Relaxed VSe₂: space group P-3m1, 3 atoms in the primitive cell, 23.41 Å³ per atom, 4.94 g/cm³", "Neighbours: V has 6 Se at 2.57 Å [VSe₆ octahedron]. Se has 3 V at 2.57 Å. The shortest V–V distance is 3.56 Å.", "The strongest bonds, judged by their lengths, form layers, and the shortest contact between those is Se–Se at 3.88 Å.", "DFT ends in this structure both from the starting structure and from a learned potential's guess.", "Formation energy: −0.648 eV per atom, from bcc V (space group Im-3m) and trigonal Se (space group P3_121).", "Magnetism: undecided, since the lowest states are too close to rank with confidence. One has opposed spins and no net moment, and the results here are for another, which is ferromagnetic, with a net moment of 1.05 μB per formula unit (μ₀M = 0.174 T). The moments within atomic spheres, whose radii are about 0.4 of each atom's shortest bond and so grow with it, are V 1.17, Se −0.11 μB.", "This is the lowest state found from nine collinear starts. On the structure relaxed from parallel spins, rougher runs with fewer k-points give the states these energies in meV per V, by the share of V–V pairs that are opposed: parallel, 0; none at 3.56 Å, none at 6.17 Å and all at 6.39 Å, +1.9; 2/3 at 3.56 Å, 2/3 at 6.17 Å and all at 6.39 Å, +44; 1/3 at 3.56 Å, 2/3 at 6.17 Å and none at 6.39 Å, +46. With each relaxed and with the full k-points, the best other state lies 2.0 meV per V higher. The list leaves out further states, from +46 up.", "Band gap (vdW-DF2): none, so it is a metal. The density of states at the Fermi level, averaged over about 0.1 eV, is 0.55 per eV per atom. Its spin polarisation is 85%, in favour of the majority spin."]}, "run_times": {"this_calculation": ["VASP, vdW-DF2 single point, 14 runs (light settings): from 16 s (3 atoms, 450 k-points, spin-polarised) to 4.5 min (12 atoms, 144 k-points, spin-polarised) on 16 vCPUs, summing to 23 min.", "The learned potential PET-OMat, finite-difference Hessian to precondition DFT's relaxation, 7 runs: from 8 s (3 atoms) to 10 s (12 atoms) on 4 vCPUs (Intel Xeon), summing to 62 s.", "VASP, vdW-DF2 relaxation, 7 runs (spin-polarised): from 2.0 min (3 atoms, 375 k-points, 3 steps) to 42 min (12 atoms, 84 k-points, 8 steps) on 16 vCPUs, summing to 90 min.", "VASP, vdW-DF2 single point with band energies (3 atoms, 1,944 k-points, bands at 202 k-points, spin-polarised): 2.7 min on 16 vCPUs (AMD EPYC).", "Together these used 31 vCPU-hours."]}}